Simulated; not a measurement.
{"formula": "PbMgNiO4", "space_group": "Imma", "property": "electric field gradients and quadrupole couplings", "method": {"name": "r²SCAN+U (U = 2.4 eV on Ni)", "program": "our DFT code", "known_error": "In our tests on 74 crystals, none a known magnet or with a U, 83 quadrupole couplings lay typically 10% from the measured ones, but small ones can be far off, and in four salts with nearly degenerate d orbitals Fe's Mössbauer splittings were mostly 1.6 to 3 times too large."}, "notes": ["The gradients are for atoms at rest. Vzz is the tensor's principal value of largest size. A coupling is the size of eQVzz/h, for the isotope's tabulated quadrupole moment Q (Stone, IAEA, INDC(NDS)-0833, 2021). A site's number counts its element's sites in the structure's order.", "Spin–orbit coupling is left out, which can move the gradients at and beside Pb. In our tests it moved some heavy elements' by next to nothing, and Bi's in Bi₂Se₃ by over half.", "The gradient at Ni is less sure than the known error says. In our repeats of gradients over 0.3 × 10²¹ V/m² that passed our other checks, our DFT code's and VASP's sizes differed by over a quarter at 17 of 48 sites of Ni and 12 of 44 of Ir, against 4% of all others.", "We haven't compared a gradient at Pb with measurement, so the known error doesn't cover it.", "The gradients are those of the magnetic state, whose order, uneven filling of the orbitals or slight distortion can give a site a gradient or an asymmetry that the structure's symmetry forbids. Where it makes a site's atoms differ, the largest is given. An NQR line leaves out the hyperfine field of that order, which would split it.", "The remaining notes are on the crystal's structure and ground state.", "In our tests on oxides of divalent Mn or Ni, the gap in r²SCAN with a U was mostly too narrow, by up to 1.8 eV.", "r²SCAN+U can choose the wrong magnetic order, or give one to a crystal that really has none."], "structure": {"cell": {"a": 6.146, "b": 6.424, "c": 8.651}, "sites": [["Pb", "4a", 0, 0, 0], ["Mg", "4e", 0, 0.25, 0.6319], ["Ni", "4c", 0.25, 0.25, 0.25], ["O", "8h", 0, 0.0203, 0.2453], ["O", "8i", 0.244, 0.25, 0.0087]], "relaxed_in": "r²SCAN+U (U = 2.4 eV on Ni)", "starting_structure": "a calculated one from the Alexandria database"}, "values": {"sites": {"Pb": {"Vzz_1e21_V_per_m2": -20.3, "asymmetry": 0.42}, "Mg": {"Vzz_1e21_V_per_m2": -0.2, "asymmetry": 0.29, "Vzz_axis": "along b", "isotope": "25Mg", "quadrupole_coupling_size_MHz": 0.97, "highest_NQR_line_MHz": 0.286}, "Ni": {"Vzz_1e21_V_per_m2": -0.29, "asymmetry": 0.26, "isotope": "61Ni", "quadrupole_coupling_size_MHz": 1.13, "highest_NQR_line_MHz": 0.573}, "O1": {"Vzz_1e21_V_per_m2": 6.26, "asymmetry": 0.33, "isotope": "17O", "quadrupole_coupling_size_MHz": 3.88, "highest_NQR_line_MHz": 1.14}, "O2": {"Vzz_1e21_V_per_m2": -3.02, "asymmetry": 0.66, "isotope": "17O", "quadrupole_coupling_size_MHz": 1.87, "highest_NQR_line_MHz": 0.523}}}, "ground_state": {"method": "r²SCAN+U", "program": "our DFT code", "energy_above_hull_meV_per_atom": 40, "magnetic_order": "antiferromagnetic"}, "run_times": {"this_property": ["Our DFT code, r²SCAN+U single point with electric field gradients (28 atoms, 108 k-points, spin-polarised): 79 s on 16 vCPUs (Intel Xeon)."]}}